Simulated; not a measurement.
{"formula": "Ni9Cu2Zn", "space_group": "P4/mmm", "property": "relaxed structure and formation energy", "method": {"name": "r²SCAN", "program": "dft", "known_error": "On magnetic metals in our tests, it missed measured formation enthalpies by 0.08 eV per atom and volumes by 2% on average. Its competing phases and elements may have used any of our builds. Put on one zero, their energies agreed within 0.13 meV per atom in nine of ten, but about one magnetic run in fifty ended in another state."}, "notes": ["A learned potential took the relaxation's first steps, and DFT finished it. No distortion of lower symmetry was looked for, except any that an order of spins or orbitals brings, so the crystal may be unstable against one.", "The hull is built from a list of measured and predicted phases of these elements, in the same method. Most of those were relaxed by a learned potential and then loosely by DFT, which in a few left the potential's cell as it was.", "In our tests the cohesive energies of 22 transition metals missed by 0.4 eV per atom on average, and a compound carries its elements' errors in proportion.", "The states at the Fermi level are averaged over about 0.1 eV.", "A label such as Ni1 counts that element's sites, in the structure's order.", "The formation energy is relative to ferromagnetic fcc Ni, fcc Cu and hcp Zn.", "Our list of phases has no other structure of this formula, so none was compared.", "r²SCAN can give a metal moments that are too large, or that the real one lacks, and can choose the wrong order."], "values": {"formation_energy_eV_per_atom": 0.002, "energy_above_hull_meV_per_atom": 44, "cohesive_energy_eV_per_atom": 4.26, "band_gap_eV": 0.0, "states_at_fermi_level_per_eV_per_atom": 0.78, "unenhanced_sommerfeld_coefficient_mJ_per_K2_per_mol_of_atoms": 1.83, "density_g_per_cm3": 9.24, "volume_Å3_per_atom": 10.79, "magnetic_order": "ferromagnetic", "kind_of_order_is_decided_in_this_method": true, "net_moment_μB_per_formula_unit": 4.84, "dimensions_of_bonding": 3, "is_polar": false, "nearest_neighbours_Å": {"Ni–Cu": 2.47, "Ni–Ni": 2.47, "Ni–Zn": 2.48}, "neighbours": {"Ni1": "4 Zn at 2.48 Å and 8 Ni at 2.50 Å [cuboctahedron]", "Ni2": "4 Cu at 2.47 Å and 8 Ni (4 at 2.47 and 4 at 2.48 Å) [cuboctahedron]", "Ni3": "8 Ni at 2.47 Å and 4 Cu at 2.48 Å [cuboctahedron]", "Ni4": "8 Ni (2 at 2.47, 4 at 2.48 and 2 at 2.50 Å), 2 Cu at 2.47 Å and 2 Zn at 2.50 Å [cuboctahedron]", "Cu": "12 Ni (8 at 2.47 and 4 at 2.48 Å) [cuboctahedron]", "Zn": "12 Ni (4 at 2.48 and 8 at 2.50 Å) [cuboctahedron]"}, "shortest_distances_of_other_pairs_Å": {"Cu–Cu": 3.48, "Zn–Zn": 3.51, "Cu–Zn": 3.52}, "lowest_mixture_of_other_formulas": [{"formula": "Ni", "share_of_atoms": 0.667}, {"formula": "NiZn", "space_group": "P4/mmm", "share_of_atoms": 0.167, "formation_energy_eV_per_atom": -0.254, "structure_is_from": "the Materials Project"}, {"formula": "Cu", "share_of_atoms": 0.167}], "energy_above_that_mixture_meV_per_atom": 44}, "structure": {"cell": {"a": 3.508, "c": 10.52}, "sites": [["Ni", "1a", 0, 0, 0], ["Ni", "2e", 0, 0.5, 0.5], ["Ni", "2g", 0, 0, 0.3343], ["Ni", "4i", 0, 0.5, 0.1691], ["Cu", "2h", 0.5, 0.5, 0.3345], ["Zn", "1c", 0.5, 0.5, 0]], "relaxed_in": "r²SCAN", "before_relaxation": {"source": "a calculated one from the Alexandria database", "space_group": "P4/mmm", "cell": {"a": 3.554, "c": 10.647}, "sites": [["Ni", "1a", 0, 0, 0], ["Ni", "2e", 0, 0.5, 0.5], ["Ni", "2g", 0, 0, 0.3344], ["Ni", "4i", 0, 0.5, 0.1692], ["Cu", "2h", 0.5, 0.5, 0.3344], ["Zn", "1c", 0.5, 0.5, 0]]}}, "run_times": {"relaxation_and_ground_state": ["The learned potential PET-OMat, first guess at the structure, which DFT may not use (12 atoms): 8 s on 4 vCPUs (AMD EPYC).", "r²SCAN single point, 11 runs (12 atoms): from 18 s (384 k-points, light settings) to 56 s (384 k-points, spin-polarised, light settings) on 4 vCPUs (Intel Xeon), summing to 7.0 min.", "r²SCAN single point, 6 runs (spin-polarised): from 10 s (12 atoms, 726 k-points) to 60 s (24 atoms, 192 k-points, light settings) on 16 vCPUs, summing to 3.5 min.", "r²SCAN relaxation, 3 runs (12 atoms, 288 k-points, spin-polarised, 5 steps): 12 to 38 s each on 16 vCPUs, summing to 79 s.", "r²SCAN single point, 7 runs (24 atoms, spin-polarised, light settings): from 2.7 min (192 k-points) to 8.1 min (200 k-points) on 16 vCPUs, summing to 35 min.", "r²SCAN single point, with its SCF unconverged, 2 runs (24 atoms, 200 k-points, spin-polarised, light settings): 1.9 to 4.6 min each on 16 vCPUs.", "r²SCAN single point with band energies (12 atoms, 726 k-points, bands at 164 k-points, spin-polarised): 87 s on 16 vCPUs (Intel Xeon).", "Together these used 13 vCPU-hours."]}}